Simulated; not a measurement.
{"series": "AlN with n Si on cation sites and n C on anion sites, in a cell of 48 formula units, stress-free", "what_changes": "the number n", "about": "These values are gathered from the members' own records, and the series may have further members that aren't given here. A pair of members is compared in the methods that have both. The methods disagree on it if two put it in opposite orders, each by more than any stated margin, and it's otherwise too close to tell if one is within that margin. Signs are counted likewise. A percentage is null where the mean size is within the margin. Agreement between methods doesn't show that they're right.", "quantities": [{"quantity": "the rock salt phase's energy over the wurtzite phase's, in meV per formula unit", "methods_and_checks": ["DFT, from structures that the learned potential PET-MAD proposed. Each semilocal functional has its own relaxations, and any other method is a single point on those of r²SCAN+rVV10. Rock salt's cations are always quasi-random. The nearest checks against measurements follow, for r²SCAN+rVV10. The dopant's share past which rock salt is lower than wurtzite, against where it first appears in films: 33% off on 4 values (mark 25%). This missed our marks. It's 49% against 35 to 40% in AlScN, 37% against 58% in ZnMgO, and 19% against 30% in AlCrN."], "members": [{"member": "n = 0 (Al48N48)", "r²SCAN+rVV10": 300.9, "r²SCAN": 342.2, "PBEsol": 208.7, "LDA": 194.0, "HSE06": 290.4, "RPA@r²SCAN": 313.4}, {"member": "n = 1 (Al47SiCN47)", "r²SCAN+rVV10": 328.3, "r²SCAN": 369.6, "PBEsol": 232.3, "LDA": 218.6, "HSE06": 316.9}, {"member": "n = 2 (Al46Si2C2N46)", "r²SCAN+rVV10": 355.1, "r²SCAN": 396.4, "PBEsol": 255.4, "LDA": 242.6, "HSE06": 342.8}, {"member": "n = 4 (Al44Si4C4N44)", "r²SCAN+rVV10": 399.4, "r²SCAN": 440.6, "PBEsol": 293.0, "LDA": 281.8, "HSE06": 385.7}], "agreement": {"margin": 2.0, "all methods": {"on_each_member's_sign": {"agree": 4, "disagree": 0}, "on_each_pair's_order": {"agree": 6, "disagree": 0}}, "r²SCAN against r²SCAN+rVV10": {"on_each_member's_sign": {"agree": 4, "disagree": 0}, "on_each_pair's_order": {"agree": 6, "disagree": 0}, "mean_difference": 41.3, "mean_absolute_difference_as_percent_of_the_mean_size": 11.9, "mean_absolute_difference_in_changes_between_members_as_percent_of_their_mean_size": 0.1}, "PBEsol against r²SCAN+rVV10": {"on_each_member's_sign": {"agree": 4, "disagree": 0}, "on_each_pair's_order": {"agree": 6, "disagree": 0}, "mean_difference": -98.6, "mean_absolute_difference_as_percent_of_the_mean_size": 28.5, "mean_absolute_difference_in_changes_between_members_as_percent_of_their_mean_size": 14.4}, "LDA against r²SCAN+rVV10": {"on_each_member's_sign": {"agree": 4, "disagree": 0}, "on_each_pair's_order": {"agree": 6, "disagree": 0}, "mean_difference": -112.0, "mean_absolute_difference_as_percent_of_the_mean_size": 32.3, "mean_absolute_difference_in_changes_between_members_as_percent_of_their_mean_size": 10.8}, "HSE06 against r²SCAN+rVV10": {"on_each_member's_sign": {"agree": 4, "disagree": 0}, "on_each_pair's_order": {"agree": 6, "disagree": 0}, "mean_difference": -12.0, "mean_absolute_difference_as_percent_of_the_mean_size": 3.5, "mean_absolute_difference_in_changes_between_members_as_percent_of_their_mean_size": 3.3}}}, {"quantity": "the wurtzite phase's gap, in eV", "methods_and_checks": ["DFT, from structures that the learned potential PET-MAD proposed. Each semilocal functional has its own relaxations, and any other method is a single point on those of r²SCAN+rVV10. The gap counts a defect's level. The nearest checks against measurements follow. The HSE06 gap, against AlScN, AlBN, AlYN and ZnMgO films: 12% off on 13 values (mark 10%); the changes are 39% off; 7 of 8 go the right way. This missed our marks."], "members": [{"member": "n = 0 (Al48N48)", "r²SCAN+rVV10": 4.89, "r²SCAN": 4.9, "PBEsol": 4.11, "LDA": 4.42, "HSE06": 5.63, "G₀W₀@r²SCAN": 6.42}, {"member": "n = 1 (Al47SiCN47)", "r²SCAN+rVV10": 4.42, "r²SCAN": 4.42, "PBEsol": 3.72, "LDA": 4.0, "HSE06": 5.11}, {"member": "n = 2 (Al46Si2C2N46)", "r²SCAN+rVV10": 4.39, "r²SCAN": 4.4, "PBEsol": 3.69, "LDA": 3.97, "HSE06": 5.08}, {"member": "n = 4 (Al44Si4C4N44)", "r²SCAN+rVV10": 4.22, "r²SCAN": 4.23, "PBEsol": 3.56, "LDA": 3.82, "HSE06": 4.92}], "agreement": {"margin": 0.03, "all methods": {"on_each_member's_sign": {"agree": 4, "disagree": 0}, "on_each_pair's_order": {"agree": 5, "disagree": 0, "too_close_to_tell": 1}}, "r²SCAN against r²SCAN+rVV10": {"on_each_member's_sign": {"agree": 4, "disagree": 0}, "on_each_pair's_order": {"agree": 5, "disagree": 0, "too_close_to_tell": 1}, "mean_difference": 0.0075, "mean_absolute_difference_as_percent_of_the_mean_size": 0.2, "mean_absolute_difference_in_changes_between_members_as_percent_of_their_mean_size": 1.5}, "PBEsol against r²SCAN+rVV10": {"on_each_member's_sign": {"agree": 4, "disagree": 0}, "on_each_pair's_order": {"agree": 5, "disagree": 0, "too_close_to_tell": 1}, "mean_difference": -0.71, "mean_absolute_difference_as_percent_of_the_mean_size": 15.8, "mean_absolute_difference_in_changes_between_members_as_percent_of_their_mean_size": 17.6}, "LDA against r²SCAN+rVV10": {"on_each_member's_sign": {"agree": 4, "disagree": 0}, "on_each_pair's_order": {"agree": 5, "disagree": 0, "too_close_to_tell": 1}, "mean_difference": -0.427, "mean_absolute_difference_as_percent_of_the_mean_size": 9.5, "mean_absolute_difference_in_changes_between_members_as_percent_of_their_mean_size": 10.3}, "HSE06 against r²SCAN+rVV10": {"on_each_member's_sign": {"agree": 4, "disagree": 0}, "on_each_pair's_order": {"agree": 5, "disagree": 0, "too_close_to_tell": 1}, "mean_difference": 0.705, "mean_absolute_difference_as_percent_of_the_mean_size": 15.7, "mean_absolute_difference_in_changes_between_members_as_percent_of_their_mean_size": 7.8}}}, {"quantity": "the barrier to uniform reversal by the layered hexagonal structure, in meV per formula unit", "methods_and_checks": ["DFT, from structures that the learned potential PET-MAD proposed. Each semilocal functional has its own relaxations, and any other method is a single point on those of r²SCAN+rVV10. A barrier is its top over the starting state, so it leaves out the larger climb from any lower structure on the way. Barriers have no measured values. The nearest checks against measurements follow, for r²SCAN+rVV10. The steepest slope of a uniform reversal's energy against its polarisation, in stress-free cells, against alloy films' coercive fields: 4.0 times as large on 9 values (mark 50%). This missed our marks. In clamped AlScN it's 6 times. Films switch by nuclei and moving walls. That slope's relative changes, against those of coercive fields: the changes are 39% off; 12 of 14 go the right way. This met our marks."], "members": [{"member": "n = 0 (Al48N48)", "r²SCAN+rVV10": 226.2, "r²SCAN": 234.8, "PBEsol": 194.5, "LDA": 194.1, "HSE06": 223.6, "RPA@r²SCAN": 243.0}, {"member": "n = 1 (Al47SiCN47)", "r²SCAN+rVV10": 235.9, "r²SCAN": 244.7, "PBEsol": 203.0, "LDA": 202.4, "HSE06": 233.5}, {"member": "n = 2 (Al46Si2C2N46)", "r²SCAN+rVV10": 247.1, "r²SCAN": 256.2, "PBEsol": 212.8, "LDA": 212.2, "HSE06": 244.9}, {"member": "n = 4 (Al44Si4C4N44)", "r²SCAN+rVV10": 273.3, "r²SCAN": 282.6, "PBEsol": 236.0, "LDA": 235.6, "HSE06": 271.0}], "agreement": {"margin": 2.0, "all methods": {"on_each_member's_sign": {"agree": 4, "disagree": 0}, "on_each_pair's_order": {"agree": 6, "disagree": 0}}, "r²SCAN against r²SCAN+rVV10": {"on_each_member's_sign": {"agree": 4, "disagree": 0}, "on_each_pair's_order": {"agree": 6, "disagree": 0}, "mean_difference": 8.95, "mean_absolute_difference_as_percent_of_the_mean_size": 3.6, "mean_absolute_difference_in_changes_between_members_as_percent_of_their_mean_size": 1.6}, "PBEsol against r²SCAN+rVV10": {"on_each_member's_sign": {"agree": 4, "disagree": 0}, "on_each_pair's_order": {"agree": 6, "disagree": 0}, "mean_difference": -34.0, "mean_absolute_difference_as_percent_of_the_mean_size": 13.9, "mean_absolute_difference_in_changes_between_members_as_percent_of_their_mean_size": 11.9}, "LDA against r²SCAN+rVV10": {"on_each_member's_sign": {"agree": 4, "disagree": 0}, "on_each_pair's_order": {"agree": 6, "disagree": 0}, "mean_difference": -34.6, "mean_absolute_difference_as_percent_of_the_mean_size": 14.1, "mean_absolute_difference_in_changes_between_members_as_percent_of_their_mean_size": 11.9}, "HSE06 against r²SCAN+rVV10": {"on_each_member's_sign": {"agree": 4, "disagree": 0}, "on_each_pair's_order": {"agree": 6, "disagree": 0}, "mean_difference": -2.38, "mean_absolute_difference_as_percent_of_the_mean_size": 1.0, "mean_absolute_difference_in_changes_between_members_as_percent_of_their_mean_size": 0.9}}}, {"quantity": "the barrier on the lowest free path found, in meV per formula unit", "methods_and_checks": ["DFT, from structures that the learned potential PET-MAD proposed. Each semilocal functional has its own relaxations, and any other method is a single point on those of r²SCAN+rVV10. A barrier is its top over the starting state, so it leaves out the larger climb from any lower structure on the way. On a free path the rows of atoms needn't reverse in step, so its barrier depends on the cell's size. The main method is r²SCAN+rVV10. The other methods have only the saddle that is highest in the main one. Barriers have no measured values. The nearest checks against measurements follow, for r²SCAN+rVV10. The steepest slope of a uniform reversal's energy against its polarisation, in stress-free cells, against alloy films' coercive fields: 4.0 times as large on 9 values (mark 50%). This missed our marks. In clamped AlScN it's 6 times. Films switch by nuclei and moving walls. That slope's relative changes, against those of coercive fields: the changes are 39% off; 12 of 14 go the right way. This met our marks."], "members": [{"member": "n = 0 (Al48N48)", "r²SCAN+rVV10": 95.0, "r²SCAN": 91.4, "PBEsol": 92.5, "LDA": 96.0, "HSE06": 92.0}, {"member": "n = 1 (Al47SiCN47)", "r²SCAN+rVV10": 90.1, "r²SCAN": 86.4, "PBEsol": 88.3, "LDA": 91.7, "HSE06": 87.2}, {"member": "n = 2 (Al46Si2C2N46)", "r²SCAN+rVV10": 91.5, "r²SCAN": 88.1, "PBEsol": 89.1, "LDA": 92.3, "HSE06": 88.8}, {"member": "n = 4 (Al44Si4C4N44)", "r²SCAN+rVV10": 97.1, "r²SCAN": 93.4, "PBEsol": 95.8, "LDA": 99.1, "HSE06": 95.5}], "agreement": {"margin": 2.0, "all methods": {"on_each_member's_sign": {"agree": 4, "disagree": 0}, "on_each_pair's_order": {"agree": 4, "disagree": 0, "too_close_to_tell": 2}}, "r²SCAN against r²SCAN+rVV10": {"on_each_member's_sign": {"agree": 4, "disagree": 0}, "on_each_pair's_order": {"agree": 4, "disagree": 0, "too_close_to_tell": 2}, "mean_difference": -3.6, "mean_absolute_difference_as_percent_of_the_mean_size": 3.9, "mean_absolute_difference_in_changes_between_members_as_percent_of_their_mean_size": 4.1}, "PBEsol against r²SCAN+rVV10": {"on_each_member's_sign": {"agree": 4, "disagree": 0}, "on_each_pair's_order": {"agree": 5, "disagree": 0, "too_close_to_tell": 1}, "mean_difference": -2.0, "mean_absolute_difference_as_percent_of_the_mean_size": 2.1, "mean_absolute_difference_in_changes_between_members_as_percent_of_their_mean_size": 17.1}, "LDA against r²SCAN+rVV10": {"on_each_member's_sign": {"agree": 4, "disagree": 0}, "on_each_pair's_order": {"agree": 5, "disagree": 0, "too_close_to_tell": 1}, "mean_difference": 1.35, "mean_absolute_difference_as_percent_of_the_mean_size": 1.4, "mean_absolute_difference_in_changes_between_members_as_percent_of_their_mean_size": 17.1}, "HSE06 against r²SCAN+rVV10": {"on_each_member's_sign": {"agree": 4, "disagree": 0}, "on_each_pair's_order": {"agree": 5, "disagree": 0, "too_close_to_tell": 1}, "mean_difference": -2.55, "mean_absolute_difference_as_percent_of_the_mean_size": 2.7, "mean_absolute_difference_in_changes_between_members_as_percent_of_their_mean_size": 18.0}}}, {"quantity": "the polarisation that reverses by the layered hexagonal structure, in μC/cm²", "methods_and_checks": ["DFT, from structures that the learned potential PET-MAD proposed. Each semilocal functional has its own relaxations, and any other method is a single point on those of r²SCAN+rVV10. The nearest checks against measurements follow, for r²SCAN+rVV10. The polarisation, against the remanent one of AlScN, AlBN, AlYN, AlGdN, GaScN and ZnMgO films: 7% off on 15 values (mark 10%); the changes are 37% off; 6 of 6 go the right way. This met our marks."], "members": [{"member": "n = 0 (Al48N48)", "r²SCAN+rVV10": 135.0, "r²SCAN": 134.7, "PBEsol": 133.8, "LDA": 136.0}, {"member": "n = 1 (Al47SiCN47)", "r²SCAN+rVV10": 135.8, "r²SCAN": 135.6, "PBEsol": 134.7, "LDA": 136.9}, {"member": "n = 2 (Al46Si2C2N46)", "r²SCAN+rVV10": 136.6, "r²SCAN": 136.4, "PBEsol": 135.5, "LDA": 137.7}, {"member": "n = 4 (Al44Si4C4N44)", "r²SCAN+rVV10": 138.3, "r²SCAN": 138.1, "PBEsol": 137.2, "LDA": 139.4}], "agreement": {"margin": 0.3, "all methods": {"on_each_member's_sign": {"agree": 4, "disagree": 0}, "on_each_pair's_order": {"agree": 6, "disagree": 0}}, "r²SCAN against r²SCAN+rVV10": {"on_each_member's_sign": {"agree": 4, "disagree": 0}, "on_each_pair's_order": {"agree": 6, "disagree": 0}, "mean_difference": -0.225, "mean_absolute_difference_as_percent_of_the_mean_size": 0.2, "mean_absolute_difference_in_changes_between_members_as_percent_of_their_mean_size": 2.8}, "PBEsol against r²SCAN+rVV10": {"on_each_member's_sign": {"agree": 4, "disagree": 0}, "on_each_pair's_order": {"agree": 6, "disagree": 0}, "mean_difference": -1.13, "mean_absolute_difference_as_percent_of_the_mean_size": 0.8, "mean_absolute_difference_in_changes_between_members_as_percent_of_their_mean_size": 2.8}, "LDA against r²SCAN+rVV10": {"on_each_member's_sign": {"agree": 4, "disagree": 0}, "on_each_pair's_order": {"agree": 6, "disagree": 0}, "mean_difference": 1.07, "mean_absolute_difference_as_percent_of_the_mean_size": 0.8, "mean_absolute_difference_in_changes_between_members_as_percent_of_their_mean_size": 2.8}}}]}